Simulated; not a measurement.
{"formula": "C5H7AgO2", "space_group": "P2_1/c", "property": "spin–orbit splittings at the band edges", "method": {"name": "r²SCAN with spin–orbit coupling", "program": "dft", "known_error": "In our tests on 11 semiconductors with no atom heavier than tellurium, r²SCAN's split-off energies were typically 5% under the measured ones (in Carrier and Wei, arXiv:cond-mat/0403409), while its gaps are usually too narrow, and its spin splittings have had only one test against measurement (Sakano et al., arXiv:1205.3005)."}, "notes": ["The bands, and so the gap, were made self-consistent with spin–orbit coupling, with no atom moved.", "The crystal has an inversion, which with time reversal keeps every level twofold, so no band's spins are split.", "Coordinates of k are in the reciprocal axes of the conventional cell.", "The remaining notes are on the crystal's structure and ground state.", "r²SCAN+rVV10 puts Cu's and Ag's filled d levels too high, so such a compound's gap is typically 0.6 to 1.1 eV too narrow, and can close."], "structure": {"cell": {"a": 10.051, "b": 8.807, "c": 5.892, "beta": 91.57}, "sites": [["Ag", "4e", 0.0691, 0.1231, 0.4109], ["H", "4e", 0.1577, 0.659, 0.7484], ["H", "4e", 0.2819, 0.6414, 0.1061], ["H", "4e", 0.3265, 0.2475, 0.0626], ["H", "4e", 0.388, 0.4969, 1.0056], ["H", "4e", 0.4076, 0.6874, 0.9179], ["H", "4e", 0.4171, 0.1121, 0.911], ["H", "4e", 0.4361, 0.1218, 0.21], ["C", "4e", 0.1539, 0.0141, 0.894], ["C", "4e", 0.2394, 0.5784, 0.7621], ["C", "4e", 0.253, 0.0201, 0.0886], ["C", "4e", 0.3341, 0.6001, 0.9589], ["C", "4e", 0.3645, 0.1314, 0.0685], ["O", "4e", 0.0867, 0.6049, 0.3638], ["O", "4e", 0.149, 0.1307, 0.7656]], "relaxed_in": "r²SCAN+rVV10", "starting_structure": "a measured one from the Crystallography Open Database"}, "values": {"r²SCAN_gap_without_the_coupling_eV": 2.79, "r²SCAN_gap_with_the_coupling_eV": 2.77, "valence_top_at": "near k = (0.03, 0, −0.29)", "conduction_bottom_at": "near k = (0.1, 0, 0.49)", "valence_spin_splitting_meV": 0, "valence_spin_splitting_coefficient_α_eV_Å": 0, "conduction_spin_splitting_meV": 0, "conduction_spin_splitting_coefficient_α_eV_Å": 0}, "ground_state": {"method": "r²SCAN+rVV10", "program": "dft", "energy_above_hull_meV_per_atom": 188, "magnetic_order": "none"}, "notes_on_the_results": {"notes": ["Without the coupling, neither edge is a threefold level that lies clear of the other bands, so no split-off energy is given.", "The remaining notes are on the crystal's structure and ground state.", "Its volume ends 5% smaller than in the measured structure from which it began. The calculation leaves out thermal and zero-point expansion."]}, "run_times": {"this_property": ["r²SCAN single point, 2 runs (60 atoms): 11 s (90 k-points) and 12 s (24 k-points) on 16 vCPUs (AMD EPYC).", "r²SCAN single point with band energies, 3 runs (60 atoms, 24 k-points): from 11 s (bands at 35 k-points) to 29 s (bands at 57 k-points) on 16 vCPUs, summing to 51 s.", "r²SCAN+SOC single point with band energies (60 atoms, 24 k-points, with a search for the band edges): 27 min on 16 vCPUs (AMD EPYC).", "Together these used 7.6 vCPU-hours."]}}